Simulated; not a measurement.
{"formula": "TaAu3", "space_group": "P4/mmm", "property": "plasma frequency and Fermi velocity", "method": {"name": "r²SCAN", "program": "The DFT code and BoltzTraP2 26.3.1", "known_error": "In our tests on 28 metals, its plasma frequencies missed the measured ones by 13% in the median and were mostly too high, most of all in the magnets Fe and FeSn, at 1.7 and 2.6 times the measured."}, "notes": ["BoltzTraP2 interpolated the bands from 654 irreducible k-points. The sums over the Fermi surface are at 300 K, without spin–orbit coupling. The plasma frequency is Drude's, unscreened. All electrons are taken to have one mean free path λ, which isn't calculated. Correlations that make electrons heavier are left out."], "values": {"plasma_frequency_eV": 6.56, "rms_fermi_velocity_1e5_m_per_s": 7.47, "resistivity_times_mean_free_path_1e-16_ohm_m2": 9.09, "lowest_plasma_frequency_eV": 5.15, "highest_plasma_frequency_eV": 7.16, "resistivity_times_mean_free_path_along_best_axis_1e-16_ohm_m2": 7.73, "resistivity_times_mean_free_path_along_worst_axis_1e-16_ohm_m2": 14.0}, "structure": {"cell": {"a": 2.93, "c": 8.128}, "sites": [["Ta", "1a", 0, 0, 0], ["Au", "1b", 0, 0, 0.5], ["Au", "2h", 0.5, 0.5, 0.2423]], "relaxed_in": "r²SCAN", "starting_structure": "a calculated one from the Alexandria database"}, "ground_state": {"method": "r²SCAN", "program": "dft", "energy_above_hull_meV_per_atom": 2, "magnetic_order": "none"}, "notes_on_the_results": {"notes": ["The plasma frequency is 7.16 eV in the ab plane and 5.15 along c, with a root mean square of 6.56. On their own k-mesh, these sums have 0.51 states per eV and atom at the Fermi level.", "The resistivity times λ is 7.73 × 10⁻¹⁶ Ω m² in the ab plane and 14.0 along c, with a harmonic mean of 9.09."]}, "run_times": {"this_property": ["r²SCAN single point with band energies, 5 runs (4 atoms, 600 k-points): from 6 s (bands at 105 k-points) to 19 s (bands at 270 k-points) on 4 vCPUs, summing to 60 s.", "BoltzTraP2, band interpolation and Boltzmann transport, 3 runs (4 atoms, 5 bands): from 17 s (270 irreducible k-points) to 18 s (654 irreducible k-points) on 4 vCPUs (AMD EPYC), summing to 53 s.", "Together these used 7.5 vCPU-minutes."]}}